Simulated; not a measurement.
{"formula": "Nb2FePt9", "space_group": "P4/mmm", "property": "Bader charges", "method": {"name": "r²SCAN, with Bader's analysis of the density", "program": "our DFT code", "known_error": "In our tests on over 100 crystals, our DFT code's and VASP's mean charges of an element differed by 0.01 e in the median, and by about 0.3 e at most, in perchlorates, where our DFT code's match a calculation with all the electrons."}, "notes": ["Sites are numbered by element in the order of the structure's list, and are given only where an element's atoms differ by 0.05 e or more.", "A Bader charge is not an oxidation state: in a salt it's usually smaller, and in an alloy it also counts how the atoms share the space.", "Our own script averages the atoms' charges, and gives any maximum of the density on a bond between two like atoms of a non-metal or metalloid to those atoms.", "Electrons between the atoms, as in an electride, count as an atom's unless the density has a maximum there.", "The values leave out spin–orbit coupling.", "The remaining notes are on the crystal's structure and ground state.", "r²SCAN puts the magnetic metals Cr, Fe and Co too low in energy beside many of their compounds, so one that has been made can seem unstable, most of all where that element is among its competing phases.", "r²SCAN can give a metal moments that are too large, or that the real one lacks, and can choose the wrong order."], "caution": "The crystal's structure or ground state is in some doubt; see the notes after the results.", "structure": {"cell": {"a": 3.956, "c": 11.797}, "sites": [["Nb", "2g", 0, 0, 0.3252], ["Fe", "1a", 0, 0, 0], ["Pt", "1c", 0.5, 0.5, 0], ["Pt", "2e", 0, 0.5, 0.5], ["Pt", "2h", 0.5, 0.5, 0.3343], ["Pt", "4i", 0, 0.5, 0.1673]], "relaxed_in": "r²SCAN", "starting_structure": "a calculated one from the Alexandria database"}, "values": {"mean_charges_e": {"Nb": 1.73, "Fe": 0.95, "Pt": -0.49}, "charges_of_unlike_sites_e": {"Pt1": -0.4, "Pt2": -0.53, "Pt3": -0.54, "Pt4": -0.47}, "mean_basin_volumes_Å3": {"Nb": 11.5, "Fe": 10.2, "Pt": 16.8}}, "ground_state": {"method": "r²SCAN", "program": "our DFT code", "energy_above_hull_meV_per_atom": 34, "magnetic_order": "antiferromagnetic"}, "notes_on_the_results": {"notes": ["The remaining notes are on the crystal's structure and ground state.", "In its magnetic order, a distortion strains the crystal by up to 0.4%, which is averaged out in the structure that is given."]}, "run_times": {"this_property": ["Our DFT code, r²SCAN single point with Bader charges (24 atoms, 400 k-points, spin-polarised): 73 s on 16 vCPUs (AMD EPYC)."]}}